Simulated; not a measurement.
{"formula": "La6Co13Sb", "space_group": "I4/mcm", "property": "magnetic moments under pressure", "method": {"name": "r²SCAN, from cells of slightly less and more volume with the shape and atoms relaxed, at 0 K", "program": "dft", "known_error": "In our tests of r²SCAN on three strongly magnetic metals, the net moment's fall with pressure was within 12% of the measured one in two of them, but three times too small in YFe₂, and in 29 crystals whose d ln m/d ln V was 1 or more, another meta-GGA found no magnetic order in half, and typically differed by a factor of two in the rest."}, "notes": ["The values leave out spin–orbit coupling.", "The remaining notes are on the crystal's structure and ground state.", "r²SCAN puts the magnetic metals Cr, Fe and Co too low in energy beside many of their compounds, so one that has been made can seem unstable, most of all where that element is among its competing phases.", "r²SCAN can give a metal moments that are too large, or that the real one lacks, and can choose the wrong order."], "caution": "Some of these results are doubtful; see the notes after them.", "structure": {"cell": {"a": 7.975, "c": 23.832}, "sites": [["La", "8f", 0, 0, 0.1024], ["La", "16l", 0.1554, 0.6554, 0.1825], ["Co", "4d", 0, 0.5, 0], ["Co", "16k", 0.0635, 0.2103, 0], ["Co", "16l", 0.1128, 0.6128, 0.4139], ["Co", "16l", 0.1789, 0.6789, 0.0546], ["Sb", "4a", 0, 0, 0.25]], "relaxed_in": "r²SCAN", "starting_structure": "a calculated one from the Materials Project"}, "values": {"log_moment_slope_with_log_volume": 0.57, "hydrostatic_bulk_modulus_GPa": 78.9}, "ground_state": {"method": "r²SCAN", "program": "dft", "energy_above_hull_meV_per_atom": 16, "magnetic_order": "ferromagnetic"}, "notes_on_the_results": {"notes": ["With 2% less and more volume (steps of 0.02 in ln V), and the shape and atoms relaxed, in the same magnetic order, the pressure changes by +1.65 and −1.51 GPa, which is a bulk modulus of 78.9 GPa. Each 1% of volume changes a by 0.25% and c by 0.50%.", "The integral of the spin density's size, which is 1.48 μB per atom, changes by −1.21% when squeezed and by +1.08% when stretched, so d ln m/d ln V is 0.57. The net moment changes by −0.230 and +0.180 μB per formula unit.", "Its elastic constants didn't settle whether the structure is mechanically stable, and these results are for it with its symmetry kept."]}, "run_times": {"this_property": ["r²SCAN relaxation in a fixed cell, 5 runs (40 atoms, 147 k-points, spin-polarised): from 2.1 min (2 steps) to 3.9 min (4 steps) on 16 vCPUs, summing to 14 min."]}}